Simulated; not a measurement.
{"property": "formation energy and charge levels of a defect in a 2D semiconductor or insulator", "host": "monolayer WS₂ (2H)", "formula": "WS2", "defect": "W on a site of S beside a vacancy on a site of S in the same plane of atoms", "symbol": "W_S–v_S", "series": ["Atoms on a site of S, beside a vacancy on a site of S in the same plane of atoms, in monolayer WS₂, with what is put in changing", "Monolayers with W on the site of an anion beside a vacancy on the site of an anion in the same plane of atoms, with the host changing"], "method": "Plane-wave PAW DFT in our DFT code, on a free-standing monolayer that repeats only in its plane, with no symmetry and no vibrations. r²SCAN+rVV10 made 75 rough relaxations in a cell of 48 sites at one k-point, from different sites, remade bonds, random moves and net spins, and from the lowest neutral shapes among 120 relaxations in the learned potential PET-MAD and in another. r²SCAN+rVV10 relaxed the lowest few at each charge in the main cell of 108 sites at Γ, and HSE06, which has no dispersion here, relaxed the lowest few of those, and each charge's shape at the next. r²SCAN+rVV10 also tried HSE06's lowest. rev-vdW-DF2 relaxed only r²SCAN+rVV10's lowest, or failing that HSE06's. Each of these three functionals has its own lattice, which is held. Forces were brought under 0.025 eV/Å. The charges from −2 to +2 were tried. The screened hybrid is a single point on HSE06's structure. It is r²SCAN with a share of exact exchange that follows the sheet's calculated screening, from 7% at short range to 100% at long range. Spin–orbit coupling is only in the values that name it, which are single points with any moment along the normal. Each listed charge's lowest state in the main cell was tested by our DFT code's search for lower electronic states. A charged cell is corrected to a lone defect by our own form of the dielectric-slab correction (after Komsa and others, Phys. Rev. X 4, 031044), with r²SCAN+rVV10's static polarisabilities and the far atoms' potentials.", "lab_check_and_known_error": "This kind missed its lab check for levels, sites and ionisation energies, and passed it for the type of doping. The levels were measured by tunnelling in Mo and W dichalcogenides on substrates, while these sheets are free, and are themselves uncertain by 0.1 to 0.35 eV. With spin–orbit shifts added, HSE06's one-electron levels missed 21 measured depths by 0.30 eV on average (14% of the gap, against a mark of 10%), mostly by being shallower, and ordered 87% of clearly different pairs rightly. Its charge transition levels missed 12 by 0.29 eV (15%), the screened hybrid's by 0.27 (14%), and both ordered only 55% rightly. HSE06 had the measured type of doping in 24 of 26 cases, and the site, shape or spin in 10 of 14, some of them measured on thicker crystals, and two hosts' ionisation energies missed by 3% on average. Before doubtful measurements were set aside those were 25 of 29, 10 of 15 and, for three hosts, 6%. No formation energy was checked against a measurement. In r²SCAN+rVV10, and mostly in Mo and W dichalcogenides, a cell about twice as large moved formation energies and levels by 0.02 eV on average (under 1% of the mean energy or gap), though a shallow carrier's can move by 0.2. In that functional VASP repeated 49 formation energies to 0.02 eV on average (0.7% of their mean size), and 99 levels to under 0.01 eV (0.3% of the gap). In 59 cases from across this kind, a search with three times the starts found an HSE06 state that was over 0.1 eV lower (4% of a typical gap) at 10 of 195 charges, by up to 0.85 eV, though at none in a Mo or W dichalcogenide.", "definitions": "A defect counts as named while its guests stay near their sites and no other atom leaves its own by most of a bond. Other defects of the same atoms, such as swaps, weren't searched in full. Charge transition levels are thermodynamic, between the lowest shapes and spins found at each charge, and include the weakly screened energy of charging a sheet in vacuum. Of the band gaps, only the screened hybrid's and G₀W₀'s have that energy too, so a level just beyond another method's edge (a negative depth) can be inside a free sheet's gap. The screened hybrid's depths can be a few tenths of an eV too large, as its gap is mostly wider than G₀W₀'s and lacks spin–orbit coupling. A substrate or a dielectric would narrow the gap, and make donors and acceptors shallower. A carrier spreads over the cell if its mean weight on the outer half of the atoms is over 60% of that on all. A charge that is only such a carrier isn't counted, and a method that doesn't hold a charge has no value for its levels. A defect that is positive at mid-gap acts as a donor, and one that is negative as an acceptor, while a neutral one may still be a deep trap. There two charges are given where a level lies within 0.1 eV, and a neutral defect's spread carrier counts as given up. The screening length is 2π times the in-plane polarisability. One-electron levels are Kohn–Sham eigenvalues above that method's valence band, aligned by the far atoms with no charge correction. They're among the ten bands on either side of the last filled one, less those that spread over the cell. Without spin or spin–orbit coupling each holds two electrons. HSE06's solid reservoirs have r²SCAN+rVV10's cells, which are scaled to its own minimum unless they hold layers, chains or molecules. In a limit that is rich in one of the host's elements, the monolayer sets the other's, and no further compound is considered. A method in which the monolayer is unstable against its elements has no such limits. Heights count from the bent sheet, and nearest atoms are in Å from the defect's middle, with z along the normal. Moments are Hirshfeld's. A small v is a vacancy.", "notes": ["In HSE06 the level to the charge +2 lies well inside the valence band, and isn't listed.", "In HSE06 the level to the charge -2 lies well inside the conduction band, and isn't listed."], "host_values": {"lattice_constants_Å": {"HSE06": [3.159], "r²SCAN+rVV10": [3.17], "rev-vdW-DF2": [3.173]}, "bonds_in_HSE06_Å": {"W–S": [2.4]}, "band_gap_eV": {"HSE06": 2.36, "screened hybrid": 2.93, "r²SCAN+rVV10": 1.97, "rev-vdW-DF2": 1.86, "r²SCAN+rVV10 with spin–orbit coupling": 1.71, "G₀W₀ from r²SCAN, on HSE06's structure": 2.7}, "valence_band_from_the_vacuum_eV": {"HSE06": -6.11, "screened hybrid": -6.43, "r²SCAN+rVV10": -5.95, "rev-vdW-DF2": -5.93, "r²SCAN+rVV10 with spin–orbit coupling": -5.72}, "static_screening_length_in_r²SCAN+rVV10_Å": 37.7, "formation_energy_eV_per_formula_unit": {"HSE06": -2.74, "r²SCAN+rVV10": -2.55, "rev-vdW-DF2": -2.49}}, "formation_energy_when_neutral_eV": {"from bcc W and α-S": {"HSE06": 9.13, "r²SCAN+rVV10": 9.18, "rev-vdW-DF2": 8.71}, "W-rich": {"HSE06": 6.39, "r²SCAN+rVV10": 6.63, "rev-vdW-DF2": 6.22}, "S-rich": {"HSE06": 11.88, "r²SCAN+rVV10": 11.73, "rev-vdW-DF2": 11.2}}, "energy_to_part_it_into_its_two_neutral_defects_eV": {"HSE06": 0.73, "r²SCAN+rVV10": 0.86, "rev-vdW-DF2": 0.99}, "charge_with_the_Fermi_level_at_mid_gap": {"HSE06": "0", "screened hybrid": "0", "r²SCAN+rVV10": "0", "rev-vdW-DF2": "0"}, "charges_stable_within_the_gap": {"HSE06": [1, 0, -1], "screened hybrid": [1, 0, -1]}, "charge_transition_levels": [{"transition": "(+1/0)", "from_the_vacuum_eV": {"HSE06": -5.6, "screened hybrid": -5.61, "r²SCAN+rVV10": -5.61, "rev-vdW-DF2": -5.71, "r²SCAN+rVV10 with spin–orbit coupling": -5.59}, "above_the_valence_band_eV": {"HSE06": 0.51, "screened hybrid": 0.82, "r²SCAN+rVV10": 0.34, "rev-vdW-DF2": 0.22, "r²SCAN+rVV10 with spin–orbit coupling": 0.13}, "below_the_conduction_band_eV": {"HSE06": 1.85, "screened hybrid": 2.1, "r²SCAN+rVV10": 1.63, "rev-vdW-DF2": 1.64, "r²SCAN+rVV10 with spin–orbit coupling": 1.58}}, {"transition": "(0/-1)", "from_the_vacuum_eV": {"HSE06": -4.28, "screened hybrid": -4.32, "r²SCAN+rVV10": -4.32, "rev-vdW-DF2": -4.35, "r²SCAN+rVV10 with spin–orbit coupling": -4.31}, "above_the_valence_band_eV": {"HSE06": 1.84, "screened hybrid": 2.11, "r²SCAN+rVV10": 1.63, "rev-vdW-DF2": 1.57, "r²SCAN+rVV10 with spin–orbit coupling": 1.41}, "below_the_conduction_band_eV": {"HSE06": 0.53, "screened hybrid": 0.82, "r²SCAN+rVV10": 0.34, "rev-vdW-DF2": 0.29, "r²SCAN+rVV10 with spin–orbit coupling": 0.3}}], "agreement_of_the_methods": "HSE06, r²SCAN+rVV10 and rev-vdW-DF2 agree on the sign of the formation energy from the elements, and span 0.47 eV, or 5% of the largest. HSE06, screened hybrid, r²SCAN+rVV10 and rev-vdW-DF2 agree on its charge at mid-gap. From the vacuum, the 4 functionals' (+1/0) levels span 0.11 eV, or 5% of HSE06's gap. From the vacuum, the 4 functionals' (0/-1) levels span 0.07 eV, or 3% of HSE06's gap.", "states": [{"charge": 1, "method": "HSE06", "net_spin_μB": 1, "structure": "One W lies 0.13 Å outwards and 0.62 Å sideways from a site of S, with 4 W at 2.42, 2.54, 2.82 and 3.47 Å and 2 S at 2.46 and 2.69 Å. A site of S is empty, and around it W–W is 2.99, 3.01 and 3.12 Å, against 3.16 Å in the perfect sheet. The two sites are 3.16 Å apart, in one plane of atoms. The sheet bends by 0.2 Å across the cell.", "largest_moments_μB": ["W 0.42", "W 0.27", "W 0.09", "W -0.08", "W 0.06"], "Bader_charges_e": ["W +0.51"], "one_electron_levels_in_the_gap_eV": {"HSE06": ["0.33: up, filled, 72% on W, 28% on S", "1.38: up, empty, 77% on W, 23% on S", "1.74: up, empty, 69% on W, 31% on S", "1.91: up, empty, 73% on W, 27% on S", "2.11: up, empty, 76% on W, 24% on S", "1.16: down, empty, 72% on W, 28% on S", "1.59: down, empty, 76% on W, 24% on S", "1.88: down, empty, 70% on W, 30% on S", "2.05: down, empty, 74% on W, 26% on S", "2.34: down, empty, 73% on W, 27% on S"], "r²SCAN+rVV10 with spin–orbit coupling": ["0.17: filled", "0.57: empty", "0.78: empty", "0.92: empty", "1.09: empty", "1.19: empty", "1.29: empty", "1.37: empty", "1.50: empty", "1.62: empty"]}, "charge_correction_eV": 0.85, "nearest_atoms": ["W 0.67 -1.08 1.51", "W 0.91 -3.36 -0.14", "W -0.65 -0.69 -0.48", "W 0.78 1.94 -0.18", "S 2.15 0.89 1.51", "W -2.21 2.00 -0.24", "W 2.45 -0.77 -0.28", "S -1.97 -1.54 1.37", "S 0.81 3.70 1.46", "S -3.69 1.10 1.42", "S -0.63 -4.27 1.48", "S 2.46 -4.29 1.46", "S 3.97 -1.66 1.40", "S -2.22 3.73 1.43", "S -0.69 1.19 -1.90", "S 0.95 -1.69 -1.92"]}, {"charge": 0, "method": "HSE06", "net_spin_μB": 0, "structure": "One W lies 0.09 Å outwards and 0.72 Å sideways from a site of S, with 4 W at 2.38, 2.52, 2.88 and 3.41 Å and 2 S at 2.43 and 2.66 Å. A site of S is empty, and around it W–W is 2.89, 3.06 and 3.18 Å, against 3.16 Å in the perfect sheet. The two sites are 3.15 Å apart, in one plane of atoms. The sheet bends by 0.2 Å across the cell.", "Bader_charges_e": ["W +0.44"], "one_electron_levels_in_the_gap_eV": {"HSE06": ["0.12: filled, 71% on W, 29% on S", "0.61: filled, 72% on W, 28% on S", "1.83: empty, 76% on W, 24% on S", "1.99: empty, 68% on W, 32% on S", "2.20: empty, 73% on W, 27% on S"], "r²SCAN+rVV10 with spin–orbit coupling": ["0.42 (×2): filled", "1.14 (×2): empty", "1.34 (×2): empty", "1.53 (×2): empty"]}, "nearest_atoms": ["W 0.66 -1.03 1.47", "W -0.62 -0.77 -0.52", "W 0.72 1.96 -0.17", "W 0.91 -3.41 -0.14", "S 2.15 0.88 1.49", "W 2.48 -0.85 -0.27", "W -2.17 1.99 -0.24", "S -1.94 -1.61 1.33", "S -3.65 1.06 1.41", "S 0.80 3.69 1.48", "S -0.62 -4.33 1.46", "S 2.46 -4.33 1.46", "S 4.00 -1.71 1.41", "S -2.19 3.70 1.43", "S -0.68 1.14 -1.90", "S 0.99 -1.76 -1.93"], "next_states_found": [{"higher_by_eV": {"HSE06": 0.13}, "net_spin_μB": 2, "structure": "One W lies 0.20 Å outwards and 0.59 Å sideways from a site of S, with 4 W at 2.45, 2.59, 2.86 and 3.54 Å and 2 S at 2.50 and 2.68 Å. A site of S is empty, and around it W–W is 2.98, 3.00 and 3.10 Å, against 3.16 Å in the perfect sheet. The two sites are 3.15 Å apart, in one plane of atoms. The sheet bends by 0.2 Å across the cell."}]}, {"charge": -1, "method": "HSE06", "net_spin_μB": 1, "structure": "One W lies 0.16 Å outwards and 0.64 Å sideways from a site of S, with 4 W at 2.40, 2.57, 2.88 and 3.52 Å and 2 S at 2.47 and 2.64 Å. A site of S is empty, and around it W–W is 2.88, 3.02 and 3.17 Å, against 3.16 Å in the perfect sheet. The two sites are 3.15 Å apart, in one plane of atoms. The sheet bends by 0.2 Å across the cell.", "largest_moments_μB": ["W 0.96", "W -0.13", "W 0.06"], "Bader_charges_e": ["W +0.42"], "one_electron_levels_in_the_gap_eV": {"HSE06": ["0.26: up, filled, 73% on W, 27% on S", "0.84: up, filled, 74% on W, 26% on S", "1.06: up, filled, 78% on W, 22% on S", "2.22: up, empty, 68% on W, 32% on S", "0.35: down, filled, 74% on W, 26% on S", "1.02: down, filled, 72% on W, 28% on S", "2.26: down, empty, 71% on W, 29% on S"], "r²SCAN+rVV10 with spin–orbit coupling": ["0.14: filled", "0.18: filled", "0.66: filled", "0.76: filled", "0.93: filled", "1.57 (×2): empty", "1.69: empty"]}, "charge_correction_eV": 0.73, "nearest_atoms": ["W 0.66 -1.07 1.54", "W -0.59 -0.72 -0.49", "W 0.73 1.99 -0.20", "W 0.91 -3.40 -0.15", "S 2.12 0.91 1.46", "W -2.15 2.03 -0.25", "W 2.45 -0.78 -0.28", "S -1.93 -1.57 1.34", "S -3.63 1.11 1.41", "S 0.80 3.72 1.45", "S 3.96 -1.66 1.40", "S -0.60 -4.31 1.46", "S 2.45 -4.31 1.45", "S -2.18 3.75 1.43", "S 0.98 -1.73 -1.92", "S -0.68 1.17 -1.93"], "next_states_found": [{"higher_by_eV": {"HSE06": 0.33}, "net_spin_μB": 3, "structure": "One W lies 0.18 Å outwards and 0.67 Å sideways from a site of S, with 4 W at 2.44, 2.57, 2.90 and 3.50 Å and 2 S at 2.51 and 2.73 Å. A site of S is empty, and around it W–W is 3.06 (×2) and 3.11 Å, against 3.16 Å in the perfect sheet. The two sites are 3.16 Å apart, in one plane of atoms. The sheet bends by 0.2 Å across the cell."}]}], "lowest_neutral_shapes_of_the_search": [{"method": "r²SCAN+rVV10, roughly, in the small cell", "above_the_lowest_eV": 0.0, "net_spin_μB": 0, "structure": "One W lies 0.11 Å outwards and 0.72 Å sideways from a site of S, with 4 W at 2.38, 2.53, 2.89 and 3.42 Å and 2 S at 2.43 and 2.69 Å. A site of S is empty, and around it W–W is 2.91, 3.08 and 3.19 Å, against 3.17 Å in the perfect sheet. The two sites are 3.18 Å apart, in one plane of atoms."}, {"method": "r²SCAN+rVV10, roughly, in the small cell", "above_the_lowest_eV": 1.17, "net_spin_μB": 0, "structure": "One W lies 1.13 Å sideways from a site of S, with 4 W at 2.33, 2.62, 3.06 and 3.35 Å and 3 S at 2.39, 2.51 and 2.56 Å. A site of S is empty, and around it W–W is 3.01, 3.04 and 3.07 Å, against 3.17 Å in the perfect sheet. The two sites are 3.17 Å apart, in one plane of atoms. Of the host's atoms, these have drawn apart: S–W from 2.41 to 3.34 Å."}], "run_times": ["r²SCAN+rVV10 single point in our DFT code (48 atoms): 13 s on 4 vCPUs (AMD EPYC).", "r²SCAN+rVV10 rough relaxations of the search, up to eight in turn, in our DFT code, 18 runs (47 atoms): 71 to 2,739 s each on 4 vCPUs (AMD EPYC, Intel Xeon).", "relaxations with a learned potential, and not DFT (47 atoms): 6 s on one shared H100.", "relaxations with the learned potential PET-MAD, and not DFT (47 atoms): 161 s on 16 vCPUs (AMD EPYC).", "r²SCAN+rVV10 single point in our DFT code, 7 runs (107 to 108 atoms): 19 to 87 s each on 16 vCPUs (AMD EPYC).", "r²SCAN+rVV10 relaxation in our DFT code, 11 runs (107 atoms): 42 to 204 s each on 16 vCPUs (AMD EPYC, Intel Xeon).", "HSE06 single point in our DFT code (108 atoms): 15 s on one H200.", "HSE06 relaxation in our DFT code, 9 runs (107 atoms): 13 to 30 s each on one H200.", "HSE06 search for a lower electronic state in our DFT code, 5 runs (107 atoms): 32 to 39 s each on one H200.", "r²SCAN+rVV10 search for a lower electronic state in our DFT code, 6 runs (107 atoms): 210 to 353 s each on 16 vCPUs (AMD EPYC, Intel Xeon).", "screened hybrid single point in our DFT code (108 atoms): 20 s on one H200.", "screened hybrid single point with a search for a lower electronic state in our DFT code, 5 runs (107 atoms): 29 to 85 s each on one H200.", "rev-vdW-DF2 single point in our DFT code (108 atoms): 19 s on 16 vCPUs (AMD EPYC).", "rev-vdW-DF2 relaxation with a search for a lower electronic state in our DFT code, 5 runs (107 atoms): 116 to 188 s each on 16 vCPUs (AMD EPYC, Intel Xeon).", "r²SCAN+rVV10 spin–orbit single point in our DFT code (108 atoms): 9 s on one H200.", "r²SCAN+rVV10 spin–orbit single point with a search for a lower electronic state in our DFT code, 5 runs (107 atoms): 13 to 33 s each on one H200.", "HSE06 search for a lower electronic state in our DFT code (107 atoms): 67 s on one H100."]}